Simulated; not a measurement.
{"material": "amorphous Si₉₀H₁₀ at 2.382 g/cm³", "nominal_atomic_percent": {"H": 10.0, "Si": 90.0}, "how_its_cells_were_made": "Learned potentials (NEPs) cooled 6 melts of about 107 atoms (starting temperature 1900 to 2200 K) at 4.2 to 300 K/ps, at the stated density. Of several coolings of each, the amorphous one of lowest energy was annealed by the learned potential PET-MAD. The amorphous ones were 2 from NEP89 and 4 from the NEP fitted to PBEsol. VASP, in r²SCAN+rVV10 without spin, then relaxed each glass's atoms at 0 K. Springs hindered gas molecules from forming while it was hot. The density is an input. So fast a quench leaves far more dangling bonds than a real film has, and the composition may really crystallise or unmix.", "cells": 6, "density": {"method": "It's an input.", "g_per_cm3": 2.38}, "pressure": {"method": "The static pressure at that density, in r²SCAN+rVV10 by our DFT code.", "known_error": "It was within 1.5 GPa of VASP's in 19 films. It depends on the quench, and isn't a prediction of a deposited film's stress.", "gpa": 3.5}, "thermal_conductivity": {"method": "Calculated by the harmonic theory of Allen and Feldman, in r²SCAN+rVV10 without spin, by our plane-wave PAW DFT code. That relaxed each cell's atoms again at its volume, to 0.003 eV/Å, and found its force constants by perturbation theory, at 500 eV and the k-point (¼, ¼, ¼). They were interpolated to 4×4×4 wavevectors. The long-ranged forces of the Born charges are left out in every cell, where the filled and empty levels at that k-point, which may be a defect's, lie within 0.5 eV, and the levels there are smeared by 0.05 eV. A mode's diffusivity sums its couplings to the others by the heat flux, and we gave that sum's delta function a Gaussian's standard deviation of 1.1 to 1.2 meV, which is four spacings of the lower half of the modes. The modes have Bose–Einstein statistics, and the structure is frozen at every temperature. Anharmonicity, the long free paths of sound waves, any electrons' heat and a film's interfaces are left out.", "known_error": "It failed its check, and can read far too low. For 17 films of silicon nitride, silicon and carbon at room temperature, it gave a median 0.7 of the measured value, and 0.4 to 1.0 for eight in ten. It told them apart no better than one constant does. Hydrogenated silicon came out at a third of the measured value, and a bulk diamond-like carbon at under a tenth. Three carbon films read 0.8 to 1.5 at room temperature, and 0.4 to 0.9 at 100 K.", "numerical_tests": "In tests on ten networks' cells, more k-points moved the value at 300 K by 1% or less, and the Born charges' forces by up to 3%. Twice the atoms raised silicon's by 11%. VASP's force constants, with our own sum, agreed within about 1% in one cell.", "cautions": ["Some of these results are doubtful; see the notes after them."], "at_300_k_w_per_m_k": 0.711, "its_standard_error_over_the_cells": 0.007, "by_cell_at_300_k_w_per_m_k": {"1": 0.72, "2": 0.701, "3": 0.736, "4": 0.719, "5": 0.698, "6": 0.693}, "thermal_diffusivity_at_300_k_mm2_per_s": 0.399, "by_temperature_w_per_m_k": {"100 K": 0.432, "150 K": 0.562, "200 K": 0.637, "250 K": 0.683, "300 K": 0.711, "400 K": 0.743, "500 K": 0.759, "600 K": 0.768}, "notes_on_the_results": {"cautions": ["In cells 4, 5 and 6, halving or doubling the Gaussian changes the value at 300 K by 11 to 12%.", "In every cell, halving or doubling the Gaussian changes the value at 100 K by 15 to 19%."]}}, "minimum_thermal_conductivity": {"method": "Cahill and Pohl's formula, for comparison, with the speeds of sound from Voigt's averages of VASP's r²SCAN+rVV10 elastic constants. For those a learned potential proposed how the ions follow a strain.", "known_error": "For 17 films, the value at 300 K was a median 0.75 of the measured one, and 0.55 to 1.5 for eight in ten. It told them apart no better than one constant does.", "longitudinal_and_transverse_speeds_km_per_s": [7.77, 4.37], "at_300_k_w_per_m_k": 1.1, "at_high_temperature_w_per_m_k": 1.4}, "thermodynamics": {"method": "Our harmonic sums over the same r²SCAN+rVV10 modes of our DFT code, at constant volume.", "known_error": "They weren't checked against measurements. They leave out anharmonicity, expansion, the glass transition and the configurational entropy.", "heat_capacity_j_per_g_k": {"100 K": 0.302, "150 K": 0.468, "200 K": 0.595, "250 K": 0.686, "300 K": 0.749, "400 K": 0.826, "500 K": 0.868, "600 K": 0.895}, "vibrational_entropy_at_300_k_j_per_k_and_mole_of_atoms": 19.3, "zero_point_energy_mev_per_atom": 73.3}, "vibrations": {"method": "Our sums over the same harmonic r²SCAN+rVV10 modes and Allen–Feldman diffusivities of our DFT code, with the cells pooled. A participation ratio is 1 where all atoms share a mode's energy equally.", "known_error": "They weren't checked against measurements. In four cells of various glasses, VASP's wavenumbers agreed within about 5 cm⁻¹ (root mean square). So small a cell describes the lowest band poorly, and overstates a localised mode's participation ratio.", "columns": ["per cent of the modes", "their mean diffusivity in mm²/s", "per cent of the conductivity at 300 K", "their mean participation ratio at Γ"], "by_wavenumber_per_cm": {"0 to 100": [5.0, 1.274, 20.6, 0.47], "100 to 200": [26.6, 0.508, 42.8, 0.52], "200 to 300": [9.6, 0.581, 16.3, 0.41], "300 to 400": [14.3, 0.318, 11.9, 0.41], "400 to 500": [24.1, 0.132, 7.3, 0.36], "500 to 600": [12.8, 0.044, 1.1, 0.17], "600 to 700": [3.0, 0.007, 0.0, 0.02], "700 to 800": [0.9, 0.003, 0.0, 0.02], "800 to 900": [0.4, 0.0, 0.0, 0.02], "1100 to 1200": [0.1, 0.0, 0.0, 0.01], "1400 to 1500": [0.1, 0.0, 0.0, 0.01], "1700 to 1800": [0.1, 0.0, 0.0, 0.01], "1900 to 2000": [0.1, 0.0, 0.0, 0.01], "2000 to 2100": [1.7, 0.002, 0.0, 0.01], "2100 to 2200": [1.3, 0.002, 0.0, 0.01], "2200 to 2300": [0.1, 0.0, 0.0, 0.01]}}, "run_times": ["r²SCAN+rVV10 relaxation, perturbation theory and Allen–Feldman sums in our DFT code, 6 runs (105 to 111 atoms): 1,330 to 1,562 s each on 16 vCPUs (AMD EPYC)."]}